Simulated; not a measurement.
{"formula": "PuBr3F", "space_group": "P1", "property": "effective masses", "method": {"name": "r²SCAN+rVV10 without spin–orbit coupling or phonons, as the bare bands' conductivity masses, averaged over each edge's carriers at 300 K", "program": "The DFT code and BoltzTraP2 26.3.1"}, "notes": ["A carrier's mass is the harmonic mean over directions.", "The distance to the next band is the least at one k-point, among the states within 0.1 eV of the edge.", "A density-of-states mass is that of one band with both spins which would hold as many carriers.", "The moments are held in their order, which a real crystal may have lost at 300 K. Another order, even of nearly the same energy, can halve or double a heavy mass.", "Values are capped at 50 mₑ. A heavier mass is only rough, and the interpolation's noise can make it far too light.", "In reality an actinide's 5f bands are much changed by spin–orbit coupling and by correlation, which are left out, so the figures for any edge that is made of them are only a rough guide.", "Coordinates of k are in the reciprocal axes of the conventional cell.", "The remaining notes are on the crystal's structure and ground state.", "A partly filled 5f shell has several states in r²SCAN, and a calculation can end in one that is up to 0.1 eV per atom above the lowest, with another gap and another ranking of the magnetic orders.", "r²SCAN puts the filled 5f levels of plutonium too high and the empty ones too low, so the real gap may be much wider than r²SCAN's, as it was by 1.5 to 2 eV in our tests of three dioxides.", "r²SCAN+rVV10 can choose the wrong magnetic order, or give one to a crystal that really has none."], "caution": "Some of these results are doubtful; see the notes after them.", "values": {"electron_mass_mₑ": "over 50", "electron_masses_by_direction_mₑ": {"at 14° from [110]": 34, "at 4° from [1−11]": "over 50", "at 20° from [011]": "over 50"}, "electron_density_of_states_mass_mₑ": 14, "effective_density_of_conduction_states_at_300_K_per_cm3": 1.3e+21, "conduction_bottom_at": "zone-boundary point k = (0.5, 0, −0.5)", "distance_to_the_next_conduction_band_of_its_spin_eV": 0.04, "distance_to_the_conduction_bottom_of_the_other_spin_eV": 1.2, "hole_mass_mₑ": 3.1, "hole_masses_by_direction_mₑ": {"at 13° from [10−1]": 1.3, "at 12° from [1−11]": 6.1, "at 12° from the normal to the ac plane": 30}, "hole_density_of_states_mass_mₑ": 4.1, "effective_density_of_valence_states_at_300_K_per_cm3": 2.1e+20, "valence_top_at": "zone-boundary point k = (0, 0.5, 0)", "distance_to_the_next_valence_band_of_its_spin_eV": 0.05, "distance_to_the_valence_top_of_the_other_spin_eV": 0.14}, "structure": {"cell": {"a": 7.471, "b": 7.47, "c": 6.813, "alpha": 112.31, "beta": 92.28, "gamma": 115.48}, "sites": [["Pu", "1a", 0, 0, 0], ["Pu", "1a", 0.5195, 0.0656, 0.8185], ["Br", "1a", 0.1449, 0.7017, 0.8034], ["Br", "1a", 0.2193, 0.203, 0.7475], ["Br", "1a", 0.3981, 0.2459, 0.2515], ["Br", "1a", 0.3884, 0.8093, 0.3887], ["Br", "1a", 0.824, 0.7731, 0.22], ["Br", "1a", 0.8781, 0.3088, 0.2077], ["F", "1a", 0.7035, 0.8821, 0.7875], ["F", "1a", 0.7199, 0.3076, 0.7522]], "relaxed_in": "r²SCAN+rVV10", "starting_structure": "a calculated one from the Alexandria database"}, "ground_state": {"method": "r²SCAN+rVV10", "program": "dft", "energy_above_hull_meV_per_atom": 118, "magnetic_order": "ferromagnetic", "kind_of_order_is_decided_in_this_method": false}, "notes_on_the_results": {"notes": ["Electrons, whose edge lies at the zone-boundary point k = (0.5, 0, −0.5): 34.4 mₑ at 14° from [110], 88 at 4° from [1−11] and 220 at 20° from [011], with a harmonic mean of 66. Their density-of-states mass, that of one band with both spins which would hold as many carriers as all their valleys do, is 13.6 mₑ. At the edge's own wavevector, the next band of its spin lies 0.14 eV higher. Among the states within 0.1 eV of the edge, that vertical distance falls to about 0.04 eV. The other spin's edge lies about 1.20 eV higher.", "HSE06 puts the conduction bottom at zone-boundary point k = (0, 0.5, 0), so the electrons' masses may differ from these.", "The gap of these bands, 0.69 eV, is well under HSE06's, 1.55, so their edges may be other states than the real ones, or have other shapes.", "The remaining notes are on the crystal's structure and ground state.", "The crystal's relaxation moved far from the starting structure.", "The ground state's moments on plutonium are the spins alone, without the orbital moments that spin–orbit coupling brings. The real moments on plutonium, and their order, may be quite different, or they may vanish.", "The magnetic order is undecided, since the lowest states are too close to rank with confidence.", "The gap depends on the order: in r²SCAN+rVV10 and on the same k-points, another state, with opposed spins and no net moment, has a gap that is 0.09 eV wider."], "on_the_method": {"known_error": "We have no test on magnets or on bands as narrow as its electrons' and holes', whose masses depend strongly on the functional, and whose real carriers often hop as small polarons."}}, "run_times": {"this_property": ["r²SCAN+rVV10 single point with band energies, 5 runs (10 atoms, 150 k-points, spin-polarised): from 3.3 min (bands at 307 k-points) to 9.8 min (bands at 92 k-points) on 16 vCPUs, summing to 35 min.", "BoltzTraP2, band interpolation and Boltzmann transport (10 atoms, 12 bands, 626 irreducible k-points): 16 s on 4 vCPUs (AMD EPYC).", "Together these used 9.4 vCPU-hours."]}}